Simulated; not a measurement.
{"formula": "Ra3CoO5", "space_group": "I4/mcm", "property": "magnetocrystalline anisotropy and orbital moments", "method": {"name": "r²SCAN with spin–orbit coupling, in the projected form, by second variation", "program": "dft", "known_error": "On insulators with first-row d³ or high-spin d⁵ ions in our tests, it missed the measured anisotropy by up to 0.35 meV per magnetic atom. On eight of those in the DFT code, second variation missed by up to 0.13 meV, which was half of that crystal's measured value, and gave the wrong sign for one with a tiny anisotropy. r²SCAN has no unique form for spins that can tilt. On 60 random magnets with small cells, in the DFT code but with older PAW data and coarser k-meshes, the spin–orbit part in its multicollinear form, which we trust less, differed from the projected form's by a median of 21%, and had the other sign for 6. In the projected form, second variation came within 10% of self-consistent runs for 56 of the 58 of those that had both."}, "notes": ["With so heavy an element, second variation can be a third off a self-consistent result.", "None of the insulators with first-row d³ or high-spin d⁵ ions that we set against measurement had a measured anisotropy over 0.3 meV per magnetic atom. Where the calculated one was larger, PBE and r²SCAN have differed by as much as a factor of two or three.", "The anisotropy is for 0 K, and includes the dipolar energy. We haven't tested the orbital moments against measurements.", "An element's sites are numbered as they come in the structure.", "The remaining notes are on the crystal's structure and ground state.", "Nearly all the compounds of Ra from which the hull is built are copies of like elements' compounds, so a missing competing phase is likelier than usual.", "In our tests on oxides, the gap in r²SCAN with a U missed measured ones by 0.5 eV on average, and was about as often too wide as too narrow.", "With spin–orbit coupling a gap in r²SCAN+U is usually too narrow, so it needn't be nearer the real one than the gap without.", "r²SCAN+U can choose the wrong magnetic order, or give one to a crystal that really has none."], "caution": "The crystal's structure or ground state is in some doubt; see the notes after the results.", "structure": {"cell": {"a": 7.521, "c": 11.842}, "sites": [["Ra", "4a", 0, 0, 0.25], ["Ra", "8h", 0.1776, 0.6776, 0], ["Co", "4b", 0, 0.5, 0.25], ["O", "4c", 0, 0, 0], ["O", "16l", 0.1348, 0.6348, 0.3415]], "relaxed_in": "r²SCAN+U (U = 2.3 eV on Co)", "starting_structure": "a guess, made by putting other elements into another crystal's structure, with its cell estimated from like compounds, by learned potentials and a fit to DFT's volumes"}, "values": {"anisotropy_constant_MJ_per_m3": 0.92, "anisotropy_energy_meV_per_magnetic_atom": 0.96, "easy_axis": "c", "direction_is_clear_of_the_known_error": true, "orbital_moments_μB": {"spins along c": {"Co": 0.049}, "spins along a": {"Co": 0.038}}}, "ground_state": {"method": "r²SCAN+U", "program": "dft", "energy_above_hull_meV_per_atom": 0, "magnetic_order": "antiferromagnetic"}, "notes_on_the_results": {"notes": ["In the calculated order, spins are parallel out to 5.32 Å, and opposed in all of the Co–Co pairs at 5.92 Å and in none at 7.52 Å. The real crystal's pattern can be another.", "Spin–orbit coupling is added to the collinear state by second variation. In r²SCAN the spin moments within atomic spheres are Co ±2.93, O2 ±0.38 μB. This calculation leaves out the U, so its moments and gap differ from the ground state's. The magnetic atoms are taken to be those of Co. Without spin–orbit coupling, and on a rough k-mesh, the gap is about 0.7 eV.", "The easy axis is c. Spins at right angles to it, along a, cost 0.96 meV per magnetic atom more, so K = 0.92 MJ/m³.", "In meV per magnetic atom, the energy along a less that along c is made of +1.01 from spin–orbit coupling in second variation and −0.05 from the dipolar fields between the atoms (without a sample's shape). Half the change in each element's spin–orbit energy is Ra +0.46, Co +0.56, O −0.05. That splits what two elements cause together equally between them, and would add up to the first part if second order were exact.", "Orbital moments are means over a site's atoms, projected on orthogonalised (Löwdin) atomic orbitals, in second variation, and positive where parallel to the atom's spin.", "The dipolar part is summed over the spin density of the run without spin–orbit coupling. It leaves out each atom's field on itself, taking an atom to be all the points that lie nearest to it.", "In its projected form, r²SCAN sees the spin density only along the direction that is being tested, so a tilt of the spins away from that direction has no exchange field.", "The finest k-mesh has 256 points, with a smearing of 0.05 eV. The directions are compared by their free energies at that smearing. The PAW data and the cutoff, of 594 eV, are the defaults of the DFT code.", "The remaining notes are on the crystal's structure and ground state.", "The ground state's band edges weren't searched for again with spin–orbit coupling, so its gap with that may be too wide."]}, "run_times": {"this_property": ["r²SCAN single point (36 atoms, 32 k-points, spin-polarised): 12 s on 16 vCPUs (Intel Xeon).", "NumPy and SciPy, dipolar sum over the spin density: 12 s on 16 vCPUs (Intel Xeon).", "r²SCAN single point with force-theorem magnetic anisotropy, continued from the converged state, 2 runs (36 atoms, 32 k-points, spin-polarised): 58 s and 2.2 min (256-point k-mesh for the non-self-consistent bands) on 16 vCPUs (Intel Xeon).", "Together these used 57 vCPU-minutes."]}}